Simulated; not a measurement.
{"formula": "Fe2NiPt3", "space_group": "Cmmm", "property": "phonon-limited electrical resistivity", "method": {"name": "Harmonic phonons and their coupling to each spin's electrons by linear response in PBEsol, without spin–orbit coupling, and then the Boltzmann equation with the spins held in the ground state's order, whose result our own script scales to the converged plasma energies", "program": "dft", "known_error": "It leaves out magnons and disorder of the spins, and in our tests it gave 0.24 to 0.79 times the measured resistivities of seven magnets that are ordered at 300 K, and Fe's current a polarisation of 21%, against 77% measured in a film (arXiv:2412.20531)."}, "notes": ["Ni and Pt are ordered here on sites with like surroundings, over which a real sample may mix them at random. The resistivity is the ordered model's. Scattering by disorder is left out, and can far outweigh the phonons', so the disordered alloy's may be many times higher.", "The mesh of phonons stands for a supercell 11 Å wide.", "The resistivity that is given without an axis is the inverse of the conductivity's mean over directions, any mean free path is a mean too, and each plasma energy a root mean square.", "The current is shared between the spins by Ziman's formula, as if only phonons scattered, and no collision flipped a spin.", "Magnons and disorder of the spins are left out. They add to the resistivity and mix the two spins' currents, the more so the nearer the ordering temperature is, which isn't calculated here. Spin–orbit coupling, which mixes the spins, is left out too, and may matter with Pt.", "A magnet's phonons are interpolated plainly, with no correction from the mesh for the Fermi surface, which can put λ a fifth or more off.", "These numbers are for spins that are held in order, which can itself make directions differ. If the real crystal orders only below 300 K, or not at all, then at 300 K its current isn't polarised, and any disordered moments may scatter more than the phonons do.", "It's in PBEsol since we don't run r²SCAN's linear response on magnets.", "The remaining notes are on the crystal's structure and ground state.", "r²SCAN puts the magnetic metals Cr, Fe and Co too low in energy beside many of their compounds, so one that has been made can seem unstable, most of all where that element is among its competing phases.", "r²SCAN can give a metal moments that are too large, or that the real one lacks, and can choose the wrong order."], "caution": "Some of these results are doubtful; see the notes after them.", "structure": {"cell": {"a": 3.87, "b": 11.59, "c": 3.659}, "sites": [["Fe", "4i", 0, 0.3365, 0], ["Ni", "2a", 0, 0, 0], ["Pt", "2c", 0.5, 0, 0.5], ["Pt", "4j", 0, 0.1665, 0.5]], "relaxed_in": "r²SCAN", "starting_structure": "a calculated one from the Alexandria database"}, "values": {"resistivity_300K_microohm_cm": 4.9, "resistivity_by_axis_300K_microohm_cm": {"a": 4.5, "b": 4.8, "c": 5.5}, "current_weighted_mean_free_path_300K_nm": 33, "currents_spin_polarisation_towards_the_majority_percent": 91, "largest_size_of_that_polarisation_along_any_direction_percent": 93, "carriers_by_spin": {"majority": {"plasma_energy_eV": 5.3, "states_at_fermi_level_per_eV_per_atom": 0.21, "electron_phonon_coupling_lambda": 0.15, "transport_electron_phonon_coupling": 0.13}, "minority": {"plasma_energy_eV": 2.4, "states_at_fermi_level_per_eV_per_atom": 0.62, "electron_phonon_coupling_lambda": 0.63, "transport_electron_phonon_coupling": 0.59}}}, "ground_state": {"method": "r²SCAN", "program": "dft", "energy_above_hull_meV_per_atom": 8, "magnetic_order": "ferromagnetic"}, "notes_on_the_results": {"notes": ["The values aren't for the structure given, but for the one to which it relaxes again in PBEsol, where its volume is 3.0% smaller. The moments within its atoms' spheres are 13% below the ground state's, and its net moment is 7.84 μB per formula unit, against the ground state's 8.80.", "Any mean free path isn't scaled to the converged plasma energies, and its convergence wasn't checked. With an eighth of the points on the mesh for the Fermi surface, the resistivity differs by up to 2%. For any spin that carries much of the current, the full mesh's density of states is within 3% of the converged one. The phonons' own mesh wasn't refined. At q = (0, 0, 0.5), q = (0, 1, 0), q = (0.5, 0.5, 0) and q = (0.5, 0.5, 0.5) in the reciprocal axes of the cell that is given, where a distortion would double the primitive cell, the phonons are merely interpolated, so an instability there could be missed."]}, "run_times": {"this_property": ["PBEsol single point, 2 runs (6 atoms, spin-polarised): 13 s (120 k-points) and 34 s (1,080 k-points) on 4 vCPUs (Intel Xeon).", "PBEsol relaxation (6 atoms, 480 k-points, spin-polarised, 6 steps): 13 s on 16 vCPUs (Intel Xeon).", "PBEsol DFPT electron–phonon coupling with its ground state and Boltzmann resistivity (6 atoms, 486 k-points, 18-point q-mesh, 9,216-point fine k- and q-mesh, spin-polarised): 41 min on 60 vCPUs (Intel Xeon).", "Together these used 41 vCPU-hours."]}}